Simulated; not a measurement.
{"formula": "La6ScMg", "space_group": "P4/mmm", "property": "relaxed structure and formation energy", "method": {"name": "r²SCAN", "program": "dft", "known_error": "On alloys and other crystals with few anions or none in our tests, it missed measured formation enthalpies by 0.05 eV per atom and volumes by 1.5% on average. Its competing phases and elements may have used any of our builds. Put on one zero, their energies agreed within 0.13 meV per atom in nine of ten, but about one magnetic run in fifty ended in another state."}, "notes": ["A learned potential took the relaxation's first steps, and DFT finished it. No distortion of lower symmetry was looked for, except any that an order of spins or orbitals brings, so the crystal may be unstable against one.", "The hull is built from a list of measured and predicted phases of these elements, in the same method. Most of those were relaxed by a learned potential and then loosely by DFT, which in a few left the potential's cell as it was.", "In our tests the cohesive energies of 22 transition metals missed by 0.4 eV per atom on average, and a compound carries its elements' errors in proportion.", "The states at the Fermi level are averaged over about 0.1 eV.", "A label such as La1 counts that element's sites, in the structure's order.", "The formation energy is relative to double hcp La, hcp Sc (ferromagnetic in r²SCAN, unlike the real metal; the moments lower that metal by about 40 meV per Sc atom) and hcp Mg.", "Our list of phases has no other structure of this formula, so none was compared."], "caution": "Some of these results are doubtful; see the notes after them.", "values": {"formation_energy_eV_per_atom": -0.001, "energy_above_hull_meV_per_atom": 40, "cohesive_energy_eV_per_atom": 3.67, "band_gap_eV": 0.0, "states_at_fermi_level_per_eV_per_atom": 1.2, "unenhanced_sommerfeld_coefficient_mJ_per_K2_per_mol_of_atoms": 2.83, "density_g_per_cm3": 5.42, "volume_Å3_per_atom": 34.56, "magnetic_order": "antiferromagnetic", "kind_of_order_is_decided_in_this_method": true, "net_moment_μB_per_formula_unit": 0.0, "dimensions_of_bonding": 3, "is_polar": false, "nearest_neighbours_Å": {"La–La": 3.64, "La–Sc": 3.64, "La–Mg": 3.65}, "neighbours": {"La1": "8 La at 3.64 Å and 4 Sc at 3.65 Å [cuboctahedron]", "La2": "4 Mg at 3.65 Å and 8 La at 3.68 Å [cuboctahedron]", "La3": "8 La (2 at 3.64, 4 at 3.65 and 2 at 3.68 Å), 2 Sc at 3.64 Å and 2 Mg at 3.68 Å [cuboctahedron]", "Sc": "12 La (8 at 3.64 and 4 at 3.65 Å) [cuboctahedron]", "Mg": "12 La (4 at 3.65 and 8 at 3.68 Å) [cuboctahedron]"}, "energy_above_that_mixture_meV_per_atom": 40}, "structure": {"cell": {"a": 5.164, "c": 10.366}, "sites": [["La", "1a", 0, 0, 0], ["La", "1b", 0, 0, 0.5], ["La", "4i", 0, 0.5, 0.2477], ["Sc", "1c", 0.5, 0.5, 0], ["Mg", "1d", 0.5, 0.5, 0.5]], "relaxed_in": "r²SCAN", "before_relaxation": {"source": "a calculated one from the Alexandria database", "space_group": "P4/mmm", "cell": {"a": 5.121, "c": 10.253}, "sites": [["La", "1a", 0, 0, 0], ["La", "1b", 0, 0, 0.5], ["La", "4i", 0, 0.5, 0.2469], ["Sc", "1c", 0.5, 0.5, 0], ["Mg", "1d", 0.5, 0.5, 0.5]]}}, "notes_on_the_results": {"notes": ["Only some starts reach its moments, and DFT often gives such a metal moments that the real one lacks, so this one's may not be real."]}, "run_times": {"relaxation_and_ground_state": ["The learned potential PET-MAD, first guess at the structure, which DFT may not use (8 atoms): 14 s on 4 vCPUs (AMD EPYC).", "r²SCAN single point, 17 runs: from 10 s (8 atoms, 128 k-points, light settings) to 97 s (16 atoms, 64 k-points, spin-polarised, light settings) on 4 vCPUs (AMD EPYC), summing to 10 min.", "r²SCAN single point, 3 runs (16 atoms, spin-polarised): from 20 s (64 k-points, light settings) to 68 s (200 k-points) on 16 vCPUs (AMD EPYC), summing to 1.9 min.", "r²SCAN relaxation, 2 runs (8 atoms, 150 k-points, 4 steps): 21 s each on 4 vCPUs (AMD EPYC).", "r²SCAN relaxation (16 atoms, 75 k-points, spin-polarised, 4 steps): 45 s on 16 vCPUs (AMD EPYC).", "r²SCAN single point with band energies (16 atoms, 200 k-points, bands at 58 k-points, spin-polarised): 97 s on 16 vCPUs (AMD EPYC).", "Together these used 1.9 vCPU-hours."]}}